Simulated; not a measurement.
{"formula": "Ba2RuO4", "space_group": "I4/mmm", "property": "magnetic ground state among collinear orders", "method": {"name": "r²SCAN", "program": "dft", "known_error": "On oxides and halides that come out as metals without a U in our tests, it told rightly whether a magnet has a net moment or is an antiferromagnet in 25 of 44, and gave moments to 32 of 38 that have no magnetic order. Its competing phases and elements may have used one too. Put on one zero, their energies agreed within 0.13 meV per atom in nine of ten, but about one magnetic run in fifty ended in another state."}, "notes": ["The moments are spins alone, and a site's is that within a sphere whose radius is about 0.4 of its atom's shortest bond. That holds only a third to three quarters of a 4d or 5d ion's spin.", "A label such as O1 counts that element's sites, in the structure's order.", "Without a U, r²SCAN can turn an insulating oxide or halide with moments into a metal.", "r²SCAN can give a metal moments that are too large, or that the real one lacks, and can choose the wrong order."], "caution": "Some of these results are doubtful; see the notes after them.", "structure": {"cell": {"a": 4.002, "c": 13.385}, "sites": [["Ba", "4e", 0, 0, 0.3549], ["Ru", "2a", 0, 0, 0], ["O", "4c", 0, 0.5, 0], ["O", "4e", 0, 0, 0.1531]], "relaxed_in": "r²SCAN", "starting_structure": "a calculated one from the Materials Project"}, "values": {"magnetic_order": "ferromagnetic", "kind_of_order_is_decided_in_this_method": false, "net_moment_μB_per_formula_unit": 2.04, "magnetisation_T": 0.22, "site_moments_μB": {"Ru": 1.14, "O1": 0.19, "O2": 0.06}, "spin_polarisation_at_fermi_level_percent": -92, "list_of_orders": [{"order": "parallel spins", "energy_meV_per_magnetic_atom": 0}, {"order": "spins opposed in none of the Ru–Ru pairs at 4.00 Å and all at 7.27 Å", "energy_meV_per_magnetic_atom": 1.3}, {"order": "spins opposed in 1/4 of the Ru–Ru pairs at 4.00 Å and 1/4 at 7.27 Å", "energy_meV_per_magnetic_atom": 18.6}, {"order": "spins opposed in half of the Ru–Ru pairs at 4.00 Å and half at 7.27 Å", "energy_meV_per_magnetic_atom": 33}, {"order": "spins opposed in all of the Ru–Ru pairs at 4.00 Å and half at 7.27 Å (0.8 μB on Ru)", "energy_meV_per_magnetic_atom": 148}]}, "ground_state": {"method": "r²SCAN", "program": "dft", "energy_above_hull_meV_per_atom": 0}, "notes_on_the_results": {"notes": ["By their coarse meshes of k-points, the list's energies can be several meV off.", "The polarisation is averaged over about 0.1 eV, and is negative since it favours the minority spin.", "The magnetic order is undecided, since the lowest states are too close to rank with confidence. One of them has opposed spins and no net moment, and the values are for another. The pairs that O bridges at over 140° are Ru–O–Ru at 4.00 Å (180°).", "This is the lowest state found from ten collinear starts. The list's distances and energies, per Ru, are from rougher runs with fewer k-points, on the structure relaxed from parallel spins. With the full k-points, and relaxed only where that promised a gain, the best other state lies 2.4 meV per Ru higher. The list leaves out the state without moments, which lies at +224.", "The ground state leaves out spin–orbit coupling, which is strong on Ru, and can change or remove the moments, and with them the order and any gap."]}}